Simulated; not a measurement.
{"formula": "La2ScTiO6", "space_group": "P2_1/c", "property": "electric field gradients and quadrupole couplings", "method": {"name": "r²SCAN+U (U = 1.4 eV on Ti)", "program": "dft", "known_error": "In our tests on 74 crystals, none a known magnet or with a U, 83 quadrupole couplings lay typically 10% from the measured ones, but small ones can be far off, and in four salts with nearly degenerate d orbitals Fe's Mössbauer splittings were mostly 1.6 to 3 times too large."}, "notes": ["The gradients are for atoms at rest. Vzz is the tensor's principal value of largest size. A coupling is the size of eQVzz/h, for the isotope's tabulated quadrupole moment Q (Stone, IAEA, INDC(NDS)-0833, 2021). A site's number counts its element's sites in the structure's order.", "The gradients are those of the magnetic state, whose order, uneven filling of the orbitals or slight distortion can give a site a gradient or an asymmetry that the structure's symmetry forbids. Where it makes a site's atoms differ, the largest is given. An NQR line leaves out the hyperfine field of that order, which would split it.", "The remaining notes are on the crystal's structure and ground state.", "r²SCAN+U can choose the wrong magnetic order, or give one to a crystal that really has none.", "A U can give moments to a compound with one d electron that really has none, as it does the metal SrVO₃, and VO₂, whose ions really pair."], "caution": "Some of these results are doubtful; see the notes after them.", "values": {"sites": {"La": {"Vzz_1e21_V_per_m2": -11.7, "asymmetry": 0.29, "isotope": "139La", "quadrupole_coupling_size_MHz": 58.0, "highest_NQR_line_MHz": 12.3}, "Sc": {"Vzz_1e21_V_per_m2": 0.85, "asymmetry": 0.85, "Vzz_axis": "at 78° to its shortest bond (to O)", "isotope": "45Sc", "quadrupole_coupling_size_MHz": 4.53, "highest_NQR_line_MHz": 0.895}, "Ti": {"Vzz_1e21_V_per_m2": -7.02, "asymmetry": 0.78, "isotope": "49Ti", "quadrupole_coupling_size_MHz": 41.9, "highest_NQR_line_MHz": 8.39}, "O1": {"Vzz_1e21_V_per_m2": -0.74, "asymmetry": 0.08, "isotope": "17O", "quadrupole_coupling_size_MHz": 0.458, "highest_NQR_line_MHz": 0.137}, "O2": {"Vzz_1e21_V_per_m2": 1.24, "asymmetry": 0.85, "isotope": "17O", "quadrupole_coupling_size_MHz": 0.767, "highest_NQR_line_MHz": 0.208}, "O3": {"Vzz_1e21_V_per_m2": -1.29, "asymmetry": 0.6, "isotope": "17O", "quadrupole_coupling_size_MHz": 0.798, "highest_NQR_line_MHz": 0.225}}}, "structure": {"cell": {"a": 5.665, "b": 5.725, "c": 9.752, "beta": 124.97}, "sites": [["La", "4e", 0.2623, 0.0487, 0.7521], ["Sc", "2a", 0, 0, 0], ["Ti", "2d", 0.5, 0, 0.5], ["O", "4e", 0.162, 0.0199, 0.2539], ["O", "4e", 0.2524, 0.7006, 0.045], ["O", "4e", 0.3456, 0.2062, 0.0509]], "relaxed_in": "r²SCAN+U (U = 1.4 eV on Ti)", "starting_structure": "a calculated one from the Alexandria database"}, "ground_state": {"method": "r²SCAN+U", "program": "dft", "energy_above_hull_meV_per_atom": 3, "magnetic_order": "ferromagnetic", "kind_of_order_is_decided_in_this_method": false}, "notes_on_the_results": {"notes": ["Where the asymmetry is near 1, Vzz's sign and axis say little.", "The remaining notes are on the crystal's structure and ground state.", "The magnetic order is undecided, since the lowest states are too close to rank with confidence.", "The gap depends on the order: in r²SCAN+U and on the same k-points, another state, with opposed spins and no net moment, has a gap that is 0.15 eV wider.", "The electrons with a U may settle in several states, and this is the lowest that a search found in this cell."]}, "run_times": {"this_property": ["r²SCAN+U single point with electric field gradients (20 atoms, 192 k-points, spin-polarised): 55 s on 16 vCPUs (AMD EPYC)."]}}